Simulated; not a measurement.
{"film": "amorphous In–Ga–Zn oxide (In:Ga:Zn = 5:1:6)", "defect": "an oxygen vacancy", "method": "Plane-wave PAW DFT in VASP 6.6.1, with the potentials In_d, Ga_d_GW, Zn, O and H, at 450 eV, in a periodic amorphous cell of about 72 metal atoms, made self-consistent at the one k-point (¼, ¼, ¼). Each run begins with a rough one in PBEsol, which in a charged cell gives a BRMIX warning, as it starts from neutral atoms. Every run is a single point at a structure that r²SCAN relaxed in our DFT code, in a cell that a learned potential had quenched. A defect's structure is a minimum from a search about one site. It needn't be the lowest there, nor its charge the stable one. The cell has one defect for about 100 O, and a uniform background cancels any charge. Its O are matched to the perfect film's by the least movement, which also names any vacant site, and a distance from the defect is from the nearest of that site and its H. r²SCAN and LAK are meta-GGAs, and HSE06 is a screened hybrid. A hyperfine coupling, as ESR or ENDOR sees it, is between the cell's one unpaired electron and a nucleus, with the atoms at rest, scalar relativity and no spin–orbit coupling. It has an isotropic (Fermi contact) part and a dipolar one, and its principal values include both. The core's polarisation is included for O, and left out for the metals. The nuclear g-factors are 5.586 for ¹H, −0.758 for ¹⁷O, 1.231 for ¹¹⁵In, 1.344 for ⁶⁹Ga and 0.350 for ⁶⁷Zn, from PySCF's table. An atom's spin is that within its own sphere, so the atoms' spins add up to less than one, and H's small sphere holds only about 37% of a neutral H atom's. The spread is the share of the atoms over which the spin lies, by the participation ratio of their spins' sizes. The pattern's standard deviation is that in field of all the ESR lines together, resolved splittings included, from the couplings of all the cell's In, Ga and H, taken as those isotopes, over all directions, at a g of 2 and in a much greater field. It isn't one line's width, and where one nucleus gives most of it, ESR may see separate lines. In, Ga and Zn count as bonded to O within 2.65, 2.35 and 2.5 Å, and to H within 2.45, 2.2 and 2.25, and H to O within 1.3.", "film's_making": "The film is modelled by 7 cubic, periodic and stoichiometric cells of 162 atoms, with no surface and no hydrogen of their own. A learned potential cooled each from a melt, at 10 K/ps from 1,900 to 700 K, at no pressure. 1 more of this film's cells was dropped for beginning to crystallise. r²SCAN relaxed the cells to zero pressure, though a cube keeps a shear stress of about 1 GPa, and aged them: it put a vacancy (neutral, and +2) or a proton at each O, or a hydride beside each metal atom, relaxed, undid that and relaxed again, and kept any form that was over 0.04 eV lower with no O–O or metal–metal bond. A wider search can still find lower ones. A sputtered or ALD film isn't made so, and its structure may differ.", "known_errors": "Such a form is almost never the stable one, and many sites have none. Of about 2,100, 99% lay over the mean of the two neighbouring charges in HSE06, and a neutral H atom by 1.7 to 3.2 eV. In eight small radicals in r²SCAN, each element's largest principal values were on average within 3% of those of PySCF with all electrons. In another, whose spin lies in a p orbital of O, r²SCAN's isotropic part there was 50% too large, and HSE06's 4%. At a Zn with spin in its d shell, the core's term that is left out can exceed the isotropic coupling. In six defects' cells in r²SCAN, four k-points moved the largest isotropic coupling by at most 3%, though in three the gap closed, so a larger cell, which wasn't tried, might not hold the electron so. LAK's and HSE06's values are at r²SCAN's structure, and would differ at their own. No second code has repeated a film.", "lab_check": "Against the largest principal values at ten nuclei, of interstitial Zn in ZnSe, H in CaF₂, muonium in MgO and the radicals ZnH, GaO and InO, HSE06's median miss was 5%, with eight within 30%, which passes our bars of 15% and three quarters. r²SCAN's was 5%, and LAK's 6%. But the only Ga and In among them, in GaO and InO, were 46 and 68% too small in HSE06, 30 and 44% in r²SCAN, and 10 and 12% in LAK. We found no measured coupling of a vacancy, or in a film.", "series": "Hyperfine couplings: oxygen vacancies in amorphous In–Ga–Zn oxide (In:Ga:Zn = 5:1:6)", "cell": {"name": "cell 7, site 101", "atoms_with_no_defect": "In30 Ga6 Zn36 O90", "side_Å": 12.73, "film's_density_g/cm³": 6.14}, "charge": "+1", "metals_about_the_vacant_site_in_the_perfect_film": "In2Zn2", "atoms_within_4_Å_of_the_defect_or_described_below,_by_their_numbers_in_this_cell,_xyz_in_Å": "the vacant site: 0.00 0.00 0.00; In 27: -1.34 -0.35 0.92; In 19: -0.09 -0.54 -1.98; O 152: 1.62 0.71 -1.58; Zn 45: 0.77 2.18 -0.60; O 141: 0.55 -0.72 2.33; Zn 71: 0.59 -2.55 0.81; O 91: 0.29 -2.50 -1.20; Zn 49: 2.84 -0.25 -0.36; O 149: -1.40 -2.47 0.83; O 103: 0.81 2.63 1.30; O 126: -1.00 2.88 -0.76; O 151: -3.12 0.58 0.18; O 140: -2.25 -1.49 -1.74; O 72: -1.50 0.88 -2.72; O 153: 2.52 -2.05 0.59; Zn 53: -2.49 1.76 -1.31; In 16: 1.30 1.32 2.84; O 92: 3.02 0.67 1.42; O 76: -2.26 -0.19 2.72; Zn 43: -1.61 -3.18 -0.97; Zn 44: -0.92 3.64 1.12; In 12: 2.86 -1.19 2.51; In 15: -4.31 2.27 1.02; In 17: -4.85 4.10 -2.28", "about_this_form": ["In r²SCAN this form's highest filled level lies over the conduction edge or within 0.6 eV of it, so in a larger cell the band may take its electrons."], "electrons": "one more than O²⁻, OH⁻, H⁻ and H₂ need", "spin's_spread": {"r²SCAN": 0.06, "LAK": 0.054, "HSE06": 0.048}, "atom_with_the_most_spin_in_its_sphere": {"r²SCAN": "In 27", "LAK": "In 27", "HSE06": "In 27"}, "nuclei,_which_are_any_H_and_the_atoms_with_the_most_spin_or_contact_density": [{"nucleus": "¹¹⁵In of atom 27", "neighbours": "O at 2.02, 2.12, 2.14 and 2.39 Å; nearest metal Zn at 2.93 Å", "from_the_defect_Å": 1.66, "in_the_perfect_film": "O at 2.03, 2.03, 2.04, 2.07 and 2.52 Å; nearest metal Zn at 2.92 Å", "moved_from_there_Å": 0.57, "spin_in_s,_p_and_d": {"r²SCAN": "0.101 0.072 0.005", "LAK": "0.111 0.082 0.001", "HSE06": "0.120 0.073 0.007"}, "isotropic_coupling_MHz": {"r²SCAN": 3127, "LAK": 3270, "HSE06": 3368}, "principal_values_MHz": {"r²SCAN": [3051, 3054, 3276], "LAK": [3185, 3190, 3436], "HSE06": [3284, 3288, 3531]}}, {"nucleus": "¹⁷O of atom 141", "neighbours_(and_how_many_O_each_metal_has)": "In at 2.23 Å (6 O), In at 2.36 Å (6 O), Zn at 2.38 Å (5 O), In at 2.39 Å (4 O), In at 2.40 Å (6 O)", "from_the_defect_Å": 2.5, "in_the_perfect_film": "Zn at 2.19 Å (6 O), In at 2.19 Å (6 O), In at 2.22 Å (6 O), In at 2.27 Å (6 O)", "moved_from_there_Å": 0.43, "spin_in_s,_p_and_d": {"r²SCAN": "0.005 0.062 0.000", "LAK": "0.005 0.066 0.000", "HSE06": "0.006 0.063 0.000"}, "isotropic_coupling_MHz": {"r²SCAN": -45.1, "LAK": -48.5, "HSE06": -46.9}, "principal_values_MHz": {"r²SCAN": [-33.3, -33.7, -68.4], "LAK": [-36.8, -37.2, -71.4], "HSE06": [-34.6, -34.9, -71.0]}}, {"nucleus": "¹⁷O of atom 151", "neighbours_(and_how_many_O_each_metal_has)": "Zn at 1.98 Å (4 O), Zn at 2.00 Å (4 O), In at 2.14 Å (4 O), In at 2.23 Å (6 O)", "from_the_defect_Å": 3.18, "in_the_perfect_film": "Zn at 2.01 Å (4 O), Zn at 2.03 Å (4 O), In at 2.04 Å (5 O), In at 2.18 Å (6 O)", "moved_from_there_Å": 0.27, "spin_in_s,_p_and_d": {"r²SCAN": "0.005 0.060 0.000", "LAK": "0.006 0.064 0.000", "HSE06": "0.006 0.062 0.000"}, "isotropic_coupling_MHz": {"r²SCAN": -47.5, "LAK": -50.1, "HSE06": -49.9}, "principal_values_MHz": {"r²SCAN": [-35.9, -36.0, -70.7], "LAK": [-38.7, -38.8, -72.9], "HSE06": [-37.6, -37.8, -74.5]}}, {"nucleus": "¹¹⁵In of atom 19", "neighbours": "O at 2.13, 2.14, 2.14, 2.15 and 2.38 Å; nearest metal In at 3.06 Å", "from_the_defect_Å": 2.05, "in_the_perfect_film": "O at 2.09, 2.10, 2.14, 2.14 and 2.26 Å; nearest metal Zn at 2.94 Å", "moved_from_there_Å": 0.25, "spin_in_s,_p_and_d": {"r²SCAN": "0.024 0.020 0.010", "LAK": "0.023 0.022 0.010", "HSE06": "0.029 0.022 0.011"}, "isotropic_coupling_MHz": {"r²SCAN": 734, "LAK": 646, "HSE06": 783}, "principal_values_MHz": {"r²SCAN": [704, 706, 793], "LAK": [613, 615, 712], "HSE06": [750, 751, 849]}}, {"nucleus": "¹¹⁵In of atom 15", "neighbours": "O at 2.13, 2.15, 2.16, 2.23, 2.30 and 2.35 Å; nearest metal Zn at 3.01 Å", "from_the_defect_Å": 4.98, "in_the_perfect_film": "O at 2.13, 2.14, 2.16, 2.18, 2.31 and 2.36 Å; nearest metal Zn at 3.04 Å", "moved_from_there_Å": 0.07, "spin_in_s,_p_and_d": {"r²SCAN": "0.002 0.001 0.001", "LAK": "0.002 0.001 0.001", "HSE06": "0.002 0.001 0.001"}, "isotropic_coupling_MHz": {"r²SCAN": 71.1, "LAK": 55.2, "HSE06": 63.5}, "principal_values_MHz": {"r²SCAN": [69.1, 69.3, 74.9], "LAK": [53.2, 53.3, 59.1], "HSE06": [61.4, 61.5, 67.6]}}, {"nucleus": "¹¹⁵In of atom 17", "neighbours": "O at 2.01, 2.08, 2.19, 2.22 and 2.40 Å; nearest metal In at 3.11 Å", "from_the_defect_Å": 6.75, "in_the_perfect_film": "O at 2.00, 2.08, 2.18, 2.22 and 2.39 Å; nearest metal In at 3.09 Å", "moved_from_there_Å": 0.05, "spin_in_s,_p_and_d": {"r²SCAN": "0.001 0.000 0.000", "LAK": "0.001 0.000 0.000", "HSE06": "0.001 0.000 0.000"}, "isotropic_coupling_MHz": {"r²SCAN": 44.5, "LAK": 33.9, "HSE06": 31.9}, "principal_values_MHz": {"r²SCAN": [44.0, 44.2, 45.3], "LAK": [33.4, 33.6, 34.7], "HSE06": [31.4, 31.6, 32.6]}}], "ESR_pattern's_standard_deviation_mT": {"whole": {"r²SCAN": 330.0, "LAK": 342.4, "HSE06": 355.1}, "without_the_nucleus_that_adds_most": {"r²SCAN": 76.4, "LAK": 67.1, "HSE06": 81.1}}, "run_times": ["r²SCAN single point with spin, and hyperfine couplings, in VASP (161 atoms): 1,315 s on 16 vCPUs (Intel Xeon).", "LAK single point with spin, and hyperfine couplings, in VASP (161 atoms): 2,714 s on 16 vCPUs (AMD EPYC).", "HSE06 single point with spin, and hyperfine couplings, in VASP (161 atoms): 3,952 s on 32 vCPUs (AMD EPYC)."]}